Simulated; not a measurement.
{"formula": "TiNb", "space_group": "P2_1/m", "property": "Bader charges", "method": {"name": "r²SCAN, with Bader's analysis of the density", "program": "our DFT code", "known_error": "In our tests on over 100 crystals, our DFT code's and VASP's mean charges of an element differed by 0.01 e in the median, and by about 0.3 e at most, in perchlorates, where our DFT code's match a calculation with all the electrons."}, "notes": ["Sites are numbered by element in the order of the structure's list, and are given only where an element's atoms differ by 0.05 e or more.", "A Bader charge is not an oxidation state: in a salt it's usually smaller, and in an alloy it also counts how the atoms share the space.", "Our own script averages the atoms' charges, and gives any maximum of the density on a bond between two like atoms of a non-metal or metalloid to those atoms.", "Electrons between the atoms, as in an electride, count as an atom's unless the density has a maximum there."], "caution": "The crystal's structure or ground state is in some doubt; see the notes after the results.", "values": {"mean_charges_e": {"Ti": 0.71, "Nb": -0.71}, "charges_of_unlike_sites_e": {"Ti1": 0.65, "Ti2": 0.66, "Ti3": 0.81, "Nb1": -0.92, "Nb2": -0.41, "Nb3": -0.8}, "mean_basin_volumes_Å3": {"Ti": 13.4, "Nb": 21.8}}, "structure": {"cell": {"a": 5.703, "b": 4.609, "c": 8.518, "beta": 109.69}, "sites": [["Ti", "2e", 0.1043, 0.25, 0.4144], ["Ti", "2e", 0.6063, 0.25, 0.4173], ["Ti", "2e", 0.6366, 0.25, 0.0862], ["Nb", "2e", 0.1358, 0.25, 0.7501], ["Nb", "2e", 0.1361, 0.25, 0.0824], ["Nb", "2e", 0.6285, 0.25, 0.7529]], "relaxed_in": "r²SCAN", "starting_structure": "a calculated one from the Open Quantum Materials Database"}, "ground_state": {"method": "r²SCAN", "program": "our DFT code", "energy_above_hull_meV_per_atom": 48, "magnetic_order": "antiferromagnetic", "kind_of_order_is_decided_in_this_method": false}, "notes_on_the_results": {"notes": ["The remaining notes are on the crystal's structure and ground state.", "Another structure of this formula, one from OQMD in space group P2_1/m too but with its atoms arranged differently, lies 8 meV per atom below the crystal.", "The magnetic order is undecided, since the lowest states are too close to rank with confidence. DFT often gives a metal weak moments that the real one lacks, so this one's may not be real."]}, "run_times": {"this_property": ["Our DFT code, r²SCAN single point with Bader charges (12 atoms, 420 k-points, spin-polarised): 4.1 min on 16 vCPUs (AMD EPYC)."]}}